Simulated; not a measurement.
{"material": "amorphous Zr₅₄Cu₄₆", "nominal_atomic_percent": {"Cu": 46.0, "Zr": 54.0}, "how_its_cells_were_made": "The learned potential PET-MAD-S 1.6 cooled 6 melts of about 100 atoms (starting temperature 1800 to 1900 K) at 14 to 15 K/ps, with its pressure corrected to DFT's, to 45% of their starting temperature, and then to 300 K in a few ps. VASP, in r²SCAN at one k-point, without spin, then relaxed each glass's atoms and volume at 0 K. So fast a quench leaves more disorder than a real glass has, and the composition may really crystallise or unmix.", "cell": "Number 2 of 6. One cell's values scatter about the glass's.", "atoms_in_the_cell": {"Cu": 46, "Zr": 54}, "structure": {"method": "A learned potential's quench, relaxed in r²SCAN by VASP.", "cubic_cell_side_angstrom": 12.135, "positions_angstrom": {"Cu": [[10.39, 8.59, 9.67], [2.28, 0.62, 5.12], [2.96, 6.54, 12.01], [11.0, 0.61, 11.48], [5.13, 3.76, 1.53], [2.96, 9.15, 3.52], [9.54, 10.68, 10.69], [2.16, 11.08, 8.82], [5.64, 1.29, 8.48], [6.99, 2.26, 0.44], [2.03, 1.65, 7.45], [6.88, 7.66, 1.15], [11.78, 0.05, 2.86], [0.29, 7.9, 10.85], [7.52, 10.01, 0.16], [9.83, 6.71, 1.61], [2.74, 4.96, 2.13], [8.93, 5.21, 5.63], [10.82, 8.83, 0.22], [11.51, 6.55, 3.54], [0.86, 10.67, 4.63], [7.29, 0.1, 1.36], [0.62, 1.06, 9.52], [11.82, 2.34, 7.3], [9.98, 10.28, 7.87], [0.65, 4.39, 3.61], [4.35, 5.29, 6.6], [9.03, 1.09, 3.77], [5.26, 5.63, 12.05], [6.92, 6.51, 5.97], [7.68, 11.8, 8.88], [3.64, 12.08, 7.08], [10.32, 4.45, 0.57], [0.48, 9.05, 8.37], [6.55, 8.47, 3.56], [8.55, 0.62, 11.35], [9.74, 1.29, 6.31], [0.15, 3.24, 1.59], [3.84, 3.29, 8.24], [8.67, 7.89, 11.66], [8.77, 8.84, 2.0], [1.24, 5.79, 10.46], [0.29, 10.84, 0.88], [7.87, 2.04, 7.98], [11.85, 6.69, 8.46], [7.48, 3.23, 2.6]], "Zr": [[5.78, 1.22, 3.33], [10.34, 6.03, 10.56], [6.06, 11.95, 10.99], [7.18, 5.86, 3.33], [2.63, 2.45, 3.08], [4.23, 1.22, 0.7], [6.53, 4.36, 7.64], [10.12, 0.74, 8.93], [1.88, 6.78, 4.13], [7.05, 0.13, 6.25], [4.86, 4.44, 4.14], [2.74, 3.77, 11.84], [9.73, 2.01, 1.38], [5.42, 7.63, 8.14], [2.39, 11.5, 2.58], [9.98, 4.41, 3.23], [7.75, 2.95, 5.24], [2.18, 3.8, 5.81], [9.19, 7.14, 7.56], [5.62, 3.24, 10.58], [4.67, 7.62, 5.11], [4.42, 7.05, 2.1], [1.16, 4.04, 8.62], [7.71, 9.25, 9.52], [3.29, 1.25, 9.86], [8.57, 3.24, 10.43], [9.77, 11.16, 1.3], [0.25, 11.77, 6.99], [0.08, 10.63, 10.43], [11.76, 8.48, 6.0], [2.56, 9.54, 6.45], [5.27, 8.35, 11.21], [3.17, 10.85, 11.6], [11.63, 3.18, 10.8], [2.64, 8.35, 9.72], [7.64, 10.81, 3.68], [10.15, 10.94, 5.03], [9.81, 4.03, 8.0], [7.35, 6.07, 9.86], [1.84, 8.71, 0.91], [11.63, 9.06, 2.83], [1.25, 1.14, 0.37], [5.01, 10.5, 8.51], [4.7, 2.09, 5.97], [4.13, 5.57, 9.59], [7.48, 9.34, 6.38], [0.35, 5.95, 1.02], [11.66, 5.37, 6.0], [7.77, 5.08, 0.51], [5.24, 10.26, 1.74], [2.15, 6.61, 7.2], [9.29, 7.77, 4.38], [11.76, 2.03, 4.6], [4.71, 10.89, 4.83]]}}, "density": {"method": "The volume that VASP's r²SCAN gave after the learned potential's quench.", "known_error": "Against 31 measured amorphous metals it was 3% high on average, and its root-mean-square error in a change was 9%.", "g_per_cm3": 7.29}, "resistivity": {"method": "Calculated by the Kubo–Greenwood formula, in r²SCAN without spin, by our plane-wave PAW DFT code, at 500 eV on a shifted 3×3×3 mesh. The formula's delta function is broadened to a half-width of 0.1 eV at 1/e of its height. The conductivity is averaged over the axes. The structure is VASP's relaxed one, with no thermal motion, so the temperature enters only by the Fermi function. Spin–orbit coupling, localisation beyond the cell, and a real sample's impurities, voids and surfaces are left out.", "known_error": "It narrowly missed our bar on 93 measured amorphous metals with under 40% of Mn, Fe and Co. It was about 10% low on average, and the root-mean-square error of the logarithm was 26% (32% among films), against 53% for one constant. By a split made afterwards, the 71 that are based on transition metals give 21% against 28%, with 83% of clearly different pairs in the right order, where our bar is 85%. All ten that measure over 300 µΩ cm came out at 0.4 to 0.7 of that. Only one of the 93 held nitrogen, and none was a boride or phosphide of an early transition metal.", "at_300_k_microohm_cm": 167.0, "at_other_broadenings_microohm_cm": {"0.05 eV": 179.0, "0.2 eV": 161.0, "0.4 eV": 155.0}, "notes_on_the_results": {"cautions": ["Among the checked alloys that were calculated at 100 to 200 µΩ cm, one constant did as well as this method (22%), so a small difference from another such alloy may not be real."]}}, "density_of_states": {"method": "Our sums over the same levels, in r²SCAN without spin, by our plane-wave PAW DFT code, each broadened by exp(−x²/s²) with s = 0.15 eV, and counting both spins.", "known_error": "It wasn't checked against measurements. A measured Sommerfeld coefficient is larger than the bare one, by the electrons' coupling to vibrations and spins.", "at_the_fermi_level_per_ev_and_atom": 0.86}, "run_times": ["r²SCAN ground state and Kubo–Greenwood sums in our DFT code (100 atoms): 343 s on 16 vCPUs (AMD EPYC)."]}